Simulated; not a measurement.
{"formula": "Na3Cr2PaS6", "space_group": "C2/m", "property": "relaxed structure and formation energy", "method": {"name": "r²SCAN", "program": "dft", "known_error": "On compounds of Pa to Cm in our tests, with or without rVV10, it missed over 50 measured formation enthalpies by 0.07 to 0.08 eV per atom and 147 volumes by 2.2% on average. Its competing phases and elements may have used any of our builds. Put on one zero, their energies agreed within 0.13 meV per atom in nine of ten, but about one magnetic run in fifty ended in another state."}, "notes": ["A learned potential took the relaxation's first steps, and DFT finished it. No distortion of lower symmetry was looked for, except any that an order of spins or orbitals brings, so the crystal may be unstable against one.", "The values with spin–orbit coupling rest on a further run, with no atom moved and the spins started along c. All the others leave it out. With Pa to Cm we haven't tested the coupling's effect on the formation energy against measurement, and it can differ much between functionals and between programs.", "The hull is built from a list of measured and predicted phases of these elements, in the same method. Most of those were relaxed by a learned potential and then loosely by DFT, which in a few left the potential's cell as it was.", "In our tests the cohesive energies of 22 transition metals missed by 0.4 eV per atom on average, and a compound carries its elements' errors in proportion.", "In our tests the cohesive energies of Th to Cm missed by up to 1 eV per atom.", "A label such as Na1 counts that element's sites, in the structure's order.", "Our list of phases has no other structure of this formula, so none was compared.", "Few compounds of Pa have been made, so a missing competing phase is likelier than usual.", "A partly filled 5f shell has several states in r²SCAN, and a calculation can end in one that is up to 0.1 eV per atom above the lowest, with another gap and another ranking of the magnetic orders.", "The moments on protactinium are the spins alone, without the orbital moment, which opposes the spin and is usually as large or larger. The real moments on protactinium, and their order, may be quite different, or they may vanish.", "Protactinium has no stable isotope, so this crystal is radioactive.", "Without a U, r²SCAN can turn an insulating sulfide or selenide with moments into a metal, as r²SCAN did GaV₄S₈ in our tests, though most such metals had no gap in HSE06 either.", "r²SCAN can give a metal moments that are too large, or that the real one lacks, and can choose the wrong order.", "r²SCAN puts the magnetic metals Cr, Fe and Co too low in energy beside many of their compounds, so this crystal's energy above the hull may be too high."], "caution": "Some of these results are doubtful; see the notes after them.", "structure": {"cell": {"a": 6.481, "b": 11.228, "c": 6.962, "beta": 108.11}, "sites": [["Na", "2a", 0, 0, 0], ["Na", "4g", 0, 0.3346, 0], ["Cr", "4h", 0, 0.1668, 0.5], ["Pa", "2d", 0, 0.5, 0.5], ["S", "4i", 0.2236, 0, 0.716], ["S", "8j", 0.2463, 0.3258, 0.7157]], "relaxed_in": "r²SCAN", "before_relaxation": {"source": "a calculated one from the Alexandria database", "space_group": "C2/m", "cell": {"a": 6.468, "b": 11.202, "c": 7.027, "beta": 107.91}, "sites": [["Na", "2a", 0, 0, 0], ["Na", "4g", 0, 0.3353, 0], ["Cr", "4h", 0, 0.1669, 0.5], ["Pa", "2d", 0, 0.5, 0.5], ["S", "4i", 0.2209, 0, 0.7133], ["S", "8j", 0.2463, 0.3249, 0.7131]]}}, "values": {"formation_energy_eV_per_atom": -1.425, "energy_above_hull_meV_per_atom": 28, "cohesive_energy_eV_per_atom": 4.28, "band_gap_eV": 0.0, "states_at_fermi_level_per_eV_per_atom": 0.24, "unenhanced_sommerfeld_coefficient_mJ_per_K2_per_mol_of_atoms": 0.57, "density_g_per_cm3": 4.11, "volume_Å3_per_atom": 20.07, "magnetic_order": "ferromagnetic", "kind_of_order_is_decided_in_this_method": false, "net_moment_μB_per_formula_unit": 8.0, "formation_energy_with_spin_orbit_eV_per_atom": -1.428, "band_gap_with_spin_orbit_eV": 0.0, "states_at_fermi_level_with_spin_orbit_per_eV_per_atom": 0.26, "dimensions_of_bonding": 3, "is_polar": false, "nearest_neighbours_Å": {"Cr–S": 2.55, "Pa–S": 2.67, "Na–S": 2.79}, "neighbours": {"Na1": "6 S (2 at 2.79 and 4 at 2.90 Å) [NaS₆ octahedron, angles 80 to 100°]", "Na2": "6 S (2 at 2.80, 2 at 2.89 and 2 at 2.91 Å) [NaS₆ octahedron, angles 80 to 100°]", "Cr": "6 S at 2.55 Å [CrS₆ octahedron, angles 86 to 92°]", "Pa": "6 S at 2.67 Å [PaS₆ octahedron, angles 86 to 94°]", "S1": "2 Cr at 2.55 Å, 1 Pa at 2.67 Å and 3 Na (1 at 2.79 and 2 at 2.89 Å)", "S2": "2 Cr at 2.55 Å, 1 Pa at 2.67 Å and 3 Na (1 at 2.80, 1 at 2.90 and 1 at 2.91 Å)"}, "shortest_distances_of_other_pairs_Å": {"Na–Na": 3.71, "Cr–Cr": 3.74, "Cr–Pa": 3.74, "Na–Pa": 3.95, "Na–Cr": 3.95}, "lowest_mixture_of_other_formulas": [{"formula": "NaCrS2", "space_group": "R-3m", "share_of_atoms": 0.547, "formation_energy_eV_per_atom": -1.269, "structure_is_from": "the Materials Project"}, {"formula": "Na2PaS3", "space_group": "C2/m", "share_of_atoms": 0.34, "formation_energy_eV_per_atom": -1.759, "structure_is_by_analogy": true}, {"formula": "CrPa8S17", "space_group": "C2/m", "share_of_atoms": 0.087, "formation_energy_eV_per_atom": -1.862, "structure_is_by_analogy": true}, {"formula": "Cr", "share_of_atoms": 0.027}], "energy_above_that_mixture_meV_per_atom": 28}, "notes_on_the_results": {"notes": ["The states at the Fermi level are averaged over about 0.1 eV. Its bands overlap so little that this average may be what gives it most of them, so they and the Sommerfeld coefficient are only rough.", "Through its 6 S, each Na shares edges with 6 Na, 4 Cr and 2 Pa, and corners with 4 Cr and 2 Pa. Through its 6 S, Cr shares edges with 6 Na, 3 Cr and 3 Pa, and corners with 6 Na. Through its 6 S, Pa shares edges with 6 Na and 6 Cr, and corners with 6 Na.", "The formation energy is relative to bcc Na, antiferromagnetic bcc Cr, tetragonal Pa and orthorhombic S₈.", "The magnetic order is undecided, since the lowest states are too close to rank with confidence.", "It has no gap, as the valence and conduction bands overlap, by at least 0.18 eV. r²SCAN puts the filled 5f levels of protactinium too high and the empty ones too low, which can close a gap, and then makes its magnetic order unreliable.", "With spin–orbit coupling it has no gap, as the valence and conduction bands, of both spins together, overlap by at least 0.18 eV. Without it there is none, as they overlap by at least 0.18 eV. The two overlaps come from different k-points, so a change in them needn't all be the coupling's."]}, "run_times": {"relaxation_and_ground_state": ["The learned potential PET-OMat, first guess at the structure, which DFT may not use (12 atoms): 7 s on 4 vCPUs (AMD EPYC).", "r²SCAN single point (12 atoms, 36 k-points, spin-polarised): 23 s on 4 vCPUs (Intel Xeon).", "r²SCAN single point, 21 runs (spin-polarised): from 13 s to 1.9 min (both of those: 24 atoms, 96 k-points, light settings) on 16 vCPUs, summing to 13 min.", "r²SCAN relaxation, 5 runs (spin-polarised): from 33 s (12 atoms, 180 k-points, 6 steps) to 2.6 min (24 atoms, 48 k-points, 15 steps) on 16 vCPUs, summing to 5.5 min.", "r²SCAN single point with band energies, 4 runs (12 atoms, 448 k-points, spin-polarised): from 32 s (bands at 61 k-points) to 50 s (bands at 88 k-points) on 16 vCPUs (Intel Xeon), summing to 2.6 min.", "r²SCAN single point with density of states (12 atoms, 100 k-points, 800-point k-mesh for the density of states, spin-polarised): 16 s on 16 vCPUs (Intel Xeon).", "r²SCAN+SOC single point with density of states (12 atoms, 100 k-points, 800-point k-mesh for the density of states): 29 s on 16 vCPUs (AMD EPYC).", "r²SCAN+SOC single point with band energies (12 atoms, 100 k-points, bands at 19 k-points): 38 s on 16 vCPUs (Intel Xeon).", "Together these used 6.1 vCPU-hours."]}}